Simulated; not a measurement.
{"formula": "Cs2SnI2Cl4", "space_group": "I4/mmm", "property": "Mössbauer parameters", "of": {"nucleus": "119Sn"}, "method": {"name": "r²SCAN+rVV10", "program": "dft", "known_error": "In our tests its isomer shifts missed 27 measured ones by 0.12 mm/s on average, and its splittings were typically a quarter off, and too large for tin(II)."}, "notes": ["The parameters are for atoms at rest. Velocities are for the γ ray of 23.87 keV. The splitting has the sign of eQVzz, for the excited level's tabulated quadrupole moment Q of −132 mb (Stone, IAEA, INDC(NDS)-0833, 2021).", "The isomer shift is against CaSnO₃ or SnO₂, from the density at the nucleus by a straight line that is fitted to the measured shifts of 27 sites. How well it ranks similar crystals hasn't been tested.", "Spin–orbit coupling is left out, which can move the gradients at and beside Sn and I. In our tests it moved some heavy elements' by next to nothing, and Bi's in Bi₂Se₃ by over half.", "The remaining notes are on the crystal's structure and ground state.", "The gap of a halide in r²SCAN+rVV10 is typically 25 to 35% too narrow, by our tests.", "With spin–orbit coupling a gap in r²SCAN+rVV10 is usually too narrow, so it needn't be nearer the real one than the gap without."], "structure": {"cell": {"a": 7.911, "c": 10}, "sites": [["Cs", "4d", 0, 0.5, 0.25], ["Sn", "2a", 0, 0, 0], ["I", "4e", 0, 0, 0.2818], ["Cl", "8h", 0.2212, 0.2212, 0]], "relaxed_in": "r²SCAN+rVV10", "starting_structure": "a calculated one, made by putting other elements into a structure from the Materials Project or the Crystallography Open Database and relaxing it with the learned potential PET-OMat"}, "values": {"sites": {"Sn": {"isomer_shift_mm_per_s": 0.97, "quadrupole_splitting_mm_per_s": 0.27, "Vzz_1e21_V_per_m2": -3.23, "asymmetry": 0, "Vzz_axis": "along c"}}}, "ground_state": {"method": "r²SCAN+rVV10", "program": "dft", "energy_above_hull_meV_per_atom": 19, "magnetic_order": "none"}, "notes_on_the_results": {"notes": ["By Löwdin's projections, Sn's valence shell holds 1.14 s and 1.89 p electrons, of which the p orbital along the axis of Vzz holds 0.70 electrons, and the two across it 0.59 each on average. These counts move charge from anions to cations, so they compare only between sites with like neighbours, and to about 0.03 electron. In our tests an imbalance of under 0.2 electron followed the gradient poorly. In a few test crystals an s electron was worth about +3.6 mm/s of shift, and a p electron −0.4."]}, "run_times": {"this_property": ["r²SCAN+rVV10 single point with electric field gradients (9 atoms, 5×5×5 k-mesh): 23 s on 4 vCPUs (Intel Xeon).", "r²SCAN+rVV10 single point (9 atoms, 5×5×5 k-mesh): 21 s on 4 vCPUs (Intel Xeon).", "Together these used 2.9 vCPU-minutes."]}}